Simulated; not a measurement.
{"formula": "NbMnRuIr", "space_group": "F-43m", "property": "magnetic ground state among collinear orders", "method": {"name": "r²SCAN", "program": "dft", "known_error": "On metals of V to Ni other than oxides and halides in our tests, it told rightly whether a magnet has a net moment or is an antiferromagnet in 82 of 96, made strong magnets' net moments 14% too large on average, and gave moments to 13 of 22 that have no magnetic order. Its competing phases and elements may have used any of our builds. Put on one zero, their energies agreed within 0.13 meV per atom in nine of ten, but about one magnetic run in fifty ended in another state."}, "notes": ["The moments are spins alone, and a site's is that within a sphere whose radius is about 0.4 of its atom's shortest bond.", "The values with spin–orbit coupling rest on a further run, with no atom moved and the spins started along c. All the others leave it out.", "Moments that are too large can reverse the polarisation's sign, as they do in iron.", "In our tests r²SCAN made most magnetic metals' net moments too large, a few by over half. A weak moment can be several times too large, and even a large one may not be real."], "caution": "Some of these results are doubtful; see the notes after them.", "values": {"magnetic_order": "ferromagnetic", "kind_of_order_is_decided_in_this_method": true, "net_moment_μB_per_formula_unit": 4.89, "magnetisation_T": 0.95, "site_moments_μB": {"Mn": 3.97, "Ru": 0.51, "Ir": 0.35}, "spin_polarisation_at_fermi_level_percent": -24, "with_spin_orbit": {"sizes_of_spin_moments_μB": {"Mn": 3.96, "Ru": 0.51, "Ir": 0.34}, "net_spin_moment_μB_per_formula_unit": 4.88}, "without_it_on_the_same_k_points": {"sizes_of_spin_moments_μB": {"Mn": 3.97, "Ru": 0.51, "Ir": 0.35}, "net_spin_moment_μB_per_formula_unit": 4.89}, "list_of_orders": [{"order": "parallel spins", "energy_meV_per_magnetic_atom": 0}, {"order": "spins opposed in 1/4 of the Mn–Mn pairs at 4.40 Å and half at 6.22 Å", "energy_meV_per_magnetic_atom": 33}, {"order": "spins opposed in half of the Mn–Mn pairs at 4.40 Å and all at 6.22 Å", "energy_meV_per_magnetic_atom": 55}, {"order": "spins opposed in 2/3 of the Mn–Mn pairs at 4.40 Å and 1/3 at 6.22 Å", "energy_meV_per_magnetic_atom": 69}]}, "structure": {"cell": {"a": 6.221}, "sites": [["Nb", "4a", 0, 0, 0], ["Mn", "4b", 0.5, 0.5, 0.5], ["Ru", "4c", 0.25, 0.25, 0.25], ["Ir", "4d", 0.75, 0.75, 0.75]], "relaxed_in": "r²SCAN", "starting_structure": "a calculated one from the Alexandria database"}, "ground_state": {"method": "r²SCAN", "program": "dft", "energy_above_hull_meV_per_atom": 0}, "notes_on_the_results": {"notes": ["By their coarse meshes of k-points, the list's energies can be several meV off.", "The polarisation is averaged over about 0.1 eV, and is negative since it favours the minority spin.", "This is the lowest state found from six collinear starts. The list's distances and energies, per Mn, are from rougher runs with fewer k-points, on the structure relaxed from parallel spins. With the two compared states relaxed and with the full k-points, the best other state of short period (spins opposed in half of the pairs at 4.40 Å and all at 6.22 Å) lies 60 meV per Mn higher. An order that turns over less often, as with two layers up and two down, or unevenly, as with one spin in four, lies closer to parallel spins, at +33 meV per Mn in the rougher runs, but isn't counted as the best other state. The list leaves out further states, from +77 up."]}}